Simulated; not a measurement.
{"formula": "KSr2IrH8", "space_group": "P-3m1", "property": "orbital make-up of the electronic states", "method": {"name": "r²SCAN, with Löwdin's projections of the states", "program": "our DFT code", "known_error": "In our tests on 61 crystals, our DFT code and VASP agreed within 0.05 eV on a centre and 1 point on a share nine times in ten, but another choice of orbitals often changes a share by 10 to 60% of itself, and typically moves a centre by 0.1 eV, or by 0.3 for an early metal's d and 0.7 for a metal's p."}, "notes": ["Our DFT code projects the states on free atoms' orbitals, made orthogonal by Löwdin's method, and our own script averages over energy, so counts and shares are approximate.", "A shell's centre is the mean energy of the middle 80% of its filled states, over all its element's atoms, and its marks are the means around their 10% and 90% points. Its count includes its share of the bonds, so a formally empty shell has one too.", "Energies are from the valence-band top, and states are counted down to −12 eV, or −17 for K 3p. A shell may have gaps between its marks, so its centre is a mean and needn't be a level. Weight in a distant band can pull a mark far out, and the centre too.", "The shares of the highest filled and the lowest empty state are means over any states that are degenerate with them. Those within 0.3 eV can differ, since a flatter band nearby can outweigh that state.", "The rest of the states lies in shells that aren't named, such as most elements' outer s, or in no orbital, as between the atoms. Most metals' empty p shells aren't projected on, so their neighbours' counts and shares take in part of that weight.", "The empty d shell of Sr is projected on for the shares, and not for the counts.", "The d shell of Sr is wide enough to take in part of the neighbours' states, so its weight in the filled states can be too high.", "These states are calculated without spin–orbit coupling, which would split Ir 5d.", "The remaining notes are on the crystal's structure and ground state.", "The gap in r²SCAN is typically 20 to 30% too narrow, by our tests."], "structure": {"cell": {"a": 5.097, "c": 7.1}, "sites": [["K", "1a", 0, 0, 0], ["Sr", "2d", "1/3", "2/3", 0.2959], ["Ir", "1b", 0, 0, 0.5], ["H", "2d", "1/3", "2/3", 0.9538], ["H", "6i", 0.1551, 0.8449, 0.6338]], "relaxed_in": "r²SCAN", "starting_structure": "a calculated one from the Alexandria database"}, "values": {"filled_shells": {"K 3p": {"electrons_per_atom": 6.0, "centre_eV": -14.31, "lower_mark_eV": -14.4, "upper_mark_eV": -14.3}, "Ir 5d": {"electrons_per_atom": 8.2, "centre_eV": -3.3, "lower_mark_eV": -6.2, "upper_mark_eV": -2.3}, "H 1s": {"electrons_per_atom": 1.4, "centre_eV": -3.56, "lower_mark_eV": -6.8, "upper_mark_eV": -1.3}}, "shares_within_0.3_eV_of_the_valence_band_top_percent": {"H 1s": 85, "Sr 4d": 10, "Ir 5d": 1, "the rest": 4}, "shares_within_0.3_eV_of_the_conduction_band_bottom_percent": {"Sr 4d": 49, "Ir 5d": 28, "H 1s": 16, "the rest": 7}, "shares_of_the_highest_filled_state_percent": {"H 1s": 90, "Sr 4d": 6, "the rest": 4}, "shares_of_the_lowest_empty_state_percent": {"Sr 4d": 49, "Ir 5d": 31, "H 1s": 16, "the rest": 4}}, "ground_state": {"method": "r²SCAN", "program": "our DFT code", "energy_above_hull_meV_per_atom": 79, "magnetic_order": "none"}, "notes_on_the_results": {"notes": ["The highest energy at which K 3p holds most of the states is −14.27 eV, and the next band begins 6.10 eV above that."]}, "run_times": {"this_property": ["Our DFT code, r²SCAN single point with density of states, 2 runs (12 atoms, 144 k-points, 1,352-point k-mesh for the density of states): 10 to 13 s each on 16 vCPUs (Intel Xeon).", "Of these, the runs added for the analysis of the shells (methods run: r²SCAN) used 3.5 vCPU-minutes.", "Of these, the runs added for the analysis of the band edges (methods run: r²SCAN) used 2.7 vCPU-minutes.", "A calculation may also rest on runs that weren't added for it."]}}